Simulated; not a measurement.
{"formula": "RbPbInCl6", "space_group": "P-31c", "property": "refractive index and optical absorption", "method": {"name": "r²SCAN+rVV10 by independent particles, moved to HSE06's gap, without excitons, local fields, phonons or spin–orbit coupling", "program": "dft", "known_error": "In our tests on 54 crystals with direct gaps over 1.2 eV, it missed the refractive index measured below the gap by 3% on average, while Abbe numbers were about a quarter too high, and absorption near the edge was often only half the measured."}, "notes": ["If p, d or f levels of Pb form a band edge, spin–orbit coupling mixes them, which can brighten a weak or forbidden transition, though not one that parity forbids.", "The onsets rest on HSE06's gap, which is too narrow in such halides, and leave out excitons, which lower a real edge and so take back part of that error. In our tests on five, that gap lay from 1.5 eV under the measured edge of absorption to 0.3 above it.", "In our tests on five halides of Tl or Pb, HSE06's gap with the coupling was 0.4 to 1.0 eV narrower than the measured one.", "The remaining notes are on the crystal's structure and ground state.", "Without spin–orbit coupling, the gap in r²SCAN+rVV10 of a halide of Tl or Pb is typically about 10% too narrow."], "caution": "Some of these results are doubtful; see the notes after them.", "structure": {"cell": {"a": 7.176, "c": 13.138}, "sites": [["Rb", "2b", 0, 0, 0], ["Pb", "2c", "1/3", "2/3", 0.25], ["In", "2d", "2/3", "1/3", 0.25], ["Cl", "12i", 0.0377, 0.3907, 0.6372]], "relaxed_in": "r²SCAN+rVV10", "starting_structure": "a calculated one from the Alexandria database"}, "values": {"refractive_index_at_long_wavelengths": 1.76, "electronic_permittivity": 3.1, "refractive_index_at_589_nm": 1.8, "refractive_index_at_589_nm_by_polarisation": {"across c": 1.81, "along c": 1.76}, "birefringence_at_long_wavelengths": 0.045, "birefringence_at_589_nm": 0.05, "abbe_number": 29, "onset_of_direct_absorption_at_1_per_μm_eV": 4.86, "onset_above_band_gap_eV": 0.16, "onset_of_direct_absorption_at_10_per_μm_eV": 4.91, "direct_absorption_at_589_nm_per_μm": 0, "efficiency_of_an_ideal_solar_cell_0.5_μm_thick_by_direct_absorption_percent": 0.0}, "ground_state": {"method": "r²SCAN+rVV10", "program": "dft", "energy_above_hull_meV_per_atom": 47, "magnetic_order": "none"}, "notes_on_the_results": {"notes": ["Every transition is moved up by 0.70 eV, which makes the least direct gap 4.86 eV, as in HSE06. The band gap in HSE06 is 4.70 eV, and without phonons nothing is absorbed between the two.", "The transition across r²SCAN+rVV10's least direct gap, at Γ, is forbidden or nearly so: its Kane energy 2|p|²/m is under 0.01 eV. The first transition at that point whose mean Kane energy is 1 eV or more lies 0.63 eV higher. But absorption is strong just above that gap, so the transition across the least direct gap doesn't describe the edge.", "The polarisations' onsets lie close together: their spread, from where one reaches 1 per μm to where all do, is 0.02 eV.", "Up to 12 eV, the mean ε₂, smoothed by 0.1 eV, has peaks of 5.3 at 6.4 eV, 4.6 at 7.2 eV, 5.3 at 7.7 eV and 4.0 at 9.8 eV.", "Spin–orbit coupling, which is left out, narrows the least direct gap by 0.17 eV, and may move the onsets by as much."]}, "run_times": {"this_property": ["HSE06 single point with band energies (18 atoms, 12 k-points, bands at 2 k-points): 44 s on 16 vCPUs (Intel Xeon).", "r²SCAN+rVV10 single point with independent-particle optics (18 atoms, 48 k-points, 179 bands, k·p interpolation between the k-points): 1.8 min on 4 vCPUs (Intel Xeon).", "r²SCAN+rVV10 single point with independent-particle optics (18 atoms, 48 k-points, 1 k-point for the optics, 48 empty bands): 61 s on 4 vCPUs (Intel Xeon).", "Together these used 23 vCPU-minutes."]}}